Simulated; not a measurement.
{"formula": "Ba(AsF6)F", "space_group": "P-1", "property": "band gap under pressure", "method": {"name": "r²SCAN, from cells of slightly less and more volume with the shape and atoms relaxed, at 0 K", "program": "dft", "known_error": "In our tests of r²SCAN on nine mostly stiff crystals without moments, the gap's dE/d ln V was on average 1.0 eV from the measured one and its dE/dP 7 meV per GPa, though a soft crystal's error per GPa can be many times that."}, "notes": ["The remaining notes are on the crystal's structure and ground state.", "The gap of a halide in r²SCAN is typically 25 to 35% too narrow, by our tests."], "structure": {"cell": {"a": 4.75, "b": 7.469, "c": 7.633, "alpha": 106.83, "beta": 102.17, "gamma": 90.23}, "sites": [["Ba", "2i", 0.1691, 0.3368, 0.2783], ["As", "2i", 0.3543, 0.1872, 0.7902], ["F", "2i", 0.0882, 0.0642, 0.846], ["F", "2i", 0.1305, 0.1816, 0.5783], ["F", "2i", 0.212, 0.3956, 0.9007], ["F", "2i", 0.2851, 0.5809, 0.5994], ["F", "2i", 0.3776, 0.6884, 0.2565], ["F", "2i", 0.4258, 0.7995, 0.9905], ["F", "2i", 0.4899, 0.977, 0.6895]], "relaxed_in": "r²SCAN", "starting_structure": "a guess, made by putting other elements into another crystal's structure, and relaxing or resizing it with learned potentials"}, "values": {"gap_slope_with_pressure_meV_per_GPa": -73.6, "gap_slope_with_log_volume_eV": 2.2, "least_direct_gap_slope_with_log_volume_eV": 2.2, "hydrostatic_bulk_modulus_GPa": 29.9}, "ground_state": {"method": "r²SCAN", "program": "dft", "energy_above_hull_meV_per_atom": 0, "band_gap_eV": 4.96, "magnetic_order": "none"}, "notes_on_the_results": {"notes": ["With 2% less and more volume (steps of 0.02 in ln V), and the shape and atoms relaxed, the pressure changes by +0.65 and −0.55 GPa, which is a bulk modulus of 29.9 GPa. Each 1% of volume changes a by 0.26%, b by 0.27% and c by 0.36%, and the angles too.", "The r²SCAN gap changes by −42 meV when squeezed and by +46 meV when stretched, so dE/d ln V is 2.20 eV and dE/dP is −73.6 meV per GPa.", "The gap stays direct, so the least direct gap has nearly the same slope."]}, "run_times": {"this_property": ["r²SCAN relaxation in a fixed cell, 11 runs (18 atoms, 144 k-points): from 17 s (2 steps) to 35 s (5 steps) on 16 vCPUs (AMD EPYC), summing to 5.0 min.", "r²SCAN single point with band energies, 3 runs (18 atoms, 45 k-points): from 7 s (bands at 68 k-points) to 10 s (bands at 76 k-points) on 16 vCPUs (AMD EPYC), summing to 25 s.", "Together these used 86 vCPU-minutes."]}}